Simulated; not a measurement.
{"reaction": "TiF4(py) → TiF4 + pyridine", "what": "Loss of py from tetrafluoro(pyridine)titanium as a neutral molecule, in the gas", "ligands": {"py": "pyridine"}, "about": "Each species is calculated as one uncharged molecule in vacuum, in its lowest form found, whatever its form in a real solid, liquid or vapour. Molecules are chosen to fill series, and some have never been made.", "series": ["Loss of py from MF4(py) as a neutral molecule, in the gas", "Loss of L from TiF4L as a neutral molecule, in the gas", "Loss of py from Ti(py)Z4 as a neutral molecule, in the gas"], "method": {"program": "The DFT code, in Gaussian basis sets, with all electrons and scalar relativity (X2C).", "structures": "Shapes, conformers and spins were searched with the learned potential OrbMol-v2. The lowest few of each spin were then relaxed in PBE0-D3(BJ), which also gave the harmonic vibrations. That used x2c-TZVPPall on C and H, and the energies' basis on other atoms.", "energies": "Single points on those structures, each with a search for lower electronic states, in x2c-TZVPPall (quadruple zeta from K on) with added diffuse functions, and with no counterpoise correction. Open shells are unrestricted, and so is a singlet where that lowers it. Each species has the spin that is lowest in ωB97M-V, which is the main method. ωB97M(2) is a double hybrid.", "CCSD(T)": "On restricted Hartree–Fock orbitals, in x2c-TZVPPall, plus MP2's change on going to x2c-QZVPPall with added diffuse functions. Hf to Hg instead have cc-pwCVTZ-PP and cc-pwCVQZ-PP, with core potentials. The valence is correlated, with any shells just under it, and the rest is frozen. It isn't extrapolated to a complete basis.", "thermal_terms": "An ideal gas at 1 bar, of rigid rotors with PBE0-D3(BJ)'s unscaled harmonic vibrations. The entropy of modes under about 100 cm⁻¹ is damped by Grimme's formula. Only one conformer counts, so entropies and free energies of floppy molecules are rough. All the methods share these terms, and the spin–orbit shift.", "charges_and_bond_orders": "Intrinsic charges and spin populations come from the DFT code's own form of intrinsic atomic orbitals, and bond orders are Wiberg–Mayer indices in similar orbitals.", "spin_orbit_coupling": "Only degenerate radicals' first-order lowering is counted, from their PBE0 orbitals, or for a free atom from the DFT code's built-in PBE atom."}, "check_against_measurements": "This reaction counts as unchecked, as the check had too few cases like it. On 25 measured binding enthalpies of neutral ligands (mostly CO on transition metals, and amines and ethers on group 13), ωB97M-V is off by a mean of 13 kJ/mol (12%), and misses the marks that were set beforehand.", "check_of_the_search": "Of 139 random reactions that were searched again, with 2.5 times the effort and other random starts, 0 of 263 species and 2 of 32 saddles came out over 4 kJ/mol lower. The largest fall in a barrier was 41 kJ/mol (13%). The reaction enthalpies moved by a mean of 0.1 kJ/mol (0.04%). That leaves out 1 whose repeat hadn't ended.", "products_less_reactants": {"enthalpy_at_298_K_kJ_per_mol": {"ωB97M-V": 81.1, "PBE0-D3(BJ)": 78.7, "r²SCAN-D4": 82.3, "ωB97M(2)": 84.0, "CCSD(T)": 89.9}, "agreement": "The 5 values agree on its sign. They span 11 kJ/mol, or 14% of ωB97M-V's.", "its_parts_kJ_per_mol": {"ωB97M-V electronic energy": 87.9, "spin–orbit shift": 0.0, "PBE0-D3(BJ) zero-point energy": -5.9, "heating to 298 K": -0.8}, "PBE0-D3(BJ)_entropy_at_298_K_J_per_mol_K": 145, "ωB97M-V_Gibbs_energy_at_1_bar_kJ_per_mol": {"298 K": 38, "500 K": 6, "700 K": -24}, "D3(BJ)_dispersion's_part_of_PBE0's_value_kJ_per_mol": 12.3}, "the_broken_bond_in_PBE0-D3(BJ)": {"ligand": "py", "distances_Å": {"Ti–N": 2.305}, "bond_order": 0.28, "relaxed_force_constant_N_per_m": 80, "ligand's_intrinsic_charge_e": 0.17, "ligand's_Bader_charge_e": 0.11, "electronic_energy_to_part_the_unrelaxed_fragments_kJ_per_mol": 124, "their_relaxation_afterwards_kJ_per_mol": {"the rest": -38, "the ligand": -1}}, "ceilings_on_the_rate": {"method": "A rough ceiling, as no path was searched: the equilibrium constant, times the rate at which the two products would rejoin if every collision of hard spheres 5 Å across did so, and at most kT/h. A barrier to rejoining, a change of spin or the need to line up makes the real rate lower, perhaps by powers of ten. It's the forward rate alone, in the high-pressure limit, so a small molecule at a reactor's pressure can be far slower, and a surface far faster. The rates aren't checked against measurements, and an error of 10 kJ/mol changes one 8-fold at 300 °C. The methods share their entropies, whose error can be tenfold too, and isn't in the spread.", "200 °C": {"log10_of_the_rate_per_s": {"ωB97M-V": 8.6, "PBE0-D3(BJ)": 8.8, "r²SCAN-D4": 8.4, "ωB97M(2)": 8.3, "CCSD(T)": 7.6}, "spread_across_methods_in_powers_of_ten": 1.2, "in_ωB97M-V": {"set_by": "the products' parting", "ΔH_kJ_per_mol": 78, "log10_of_the_prefactor_of_exp(−ΔH/RT)_per_s": 17.2}}, "300 °C": {"log10_of_the_rate_per_s": {"ωB97M-V": 10.1, "PBE0-D3(BJ)": 10.4, "r²SCAN-D4": 10.0, "ωB97M(2)": 9.9, "CCSD(T)": 9.3}, "spread_across_methods_in_powers_of_ten": 1.0, "in_ωB97M-V": {"set_by": "the products' parting", "ΔH_kJ_per_mol": 77, "log10_of_the_prefactor_of_exp(−ΔH/RT)_per_s": 17.2}}, "400 °C": {"log10_of_the_rate_per_s": {"ωB97M-V": 11.2, "PBE0-D3(BJ)": 11.4, "r²SCAN-D4": 11.2, "ωB97M(2)": 11.0, "CCSD(T)": 10.6}, "spread_across_methods_in_powers_of_ten": 0.9, "in_ωB97M-V": {"set_by": "the products' parting", "ΔH_kJ_per_mol": 75, "log10_of_the_prefactor_of_exp(−ΔH/RT)_per_s": 17.1}}}, "species": [{"species": "TiF4(py)", "name": "tetrafluoro(pyridine)titanium", "formula": "C5H5F4NTi", "spin": "singlet", "starts_relaxed": {"by the learned potential": 40, "by DFT, until clearly higher": 2}, "in_PBE0-D3(BJ)": {"bonds_to_the_centre": [{"ligand": "F", "count": 3, "distances_Å": {"Ti–F": 1.76}, "bond_order": 0.85, "relaxed_force_constant_N_per_m": 413, "ligand's_intrinsic_charge_e": -0.47}, {"ligand": "F", "count": 1, "distances_Å": {"Ti–F": 1.77}, "bond_order": 0.82, "relaxed_force_constant_N_per_m": 387, "ligand's_intrinsic_charge_e": -0.49}, {"ligand": "py", "count": 1, "distances_Å": {"Ti–N": 2.305}, "bond_order": 0.28, "relaxed_force_constant_N_per_m": 80, "ligand's_intrinsic_charge_e": 0.17}], "angles_degrees": {"F–Ti–F": [97, 99, 116, 117, 121], "F–Ti–N": [81, 83, 178]}, "centre's_charge_e": {"intrinsic": 1.76, "Bader": 2.49}, "dipole_moment_D": 7.12, "highest_filled_level_eV": -8.6, "orbital_gap_eV": 6.28, "zero_point_energy_kJ_per_mol": 265.1, "entropy_at_298_K_J_per_mol_K": 443, "strongest_harmonic_infrared_bands_[cm⁻¹,km/mol]": [[275, 76], [728, 390], [756, 226], [765, 273], [1492, 38]], "atoms_Å": "Ti 0.000 0.000 0.000; F -0.675 -1.293 0.985; F -1.143 1.224 -0.572; F 0.183 -0.870 -1.520; F 1.711 0.380 0.250; C -1.357 1.806 2.253; C -1.559 2.469 3.449; C -0.521 2.523 4.364; C 0.680 1.913 4.047; C 0.799 1.270 2.829; N -0.200 1.216 1.947; H -2.134 1.748 1.502; H -2.514 2.934 3.650; H -0.646 3.038 5.309; H 1.520 1.932 4.728; H 1.721 0.788 2.531"}}, {"species": "TiF4", "name": "titanium tetrafluoride", "formula": "F4Ti", "spin": "singlet", "starts_relaxed": {"by the learned potential": 16, "by DFT, until clearly higher": 3}, "in_PBE0-D3(BJ)": {"bonds_to_the_centre": [{"ligand": "F", "count": 4, "distances_Å": {"Ti–F": 1.741}, "bond_order": 0.9, "relaxed_force_constant_N_per_m": 475, "ligand's_intrinsic_charge_e": -0.45}], "angles_degrees": {"F–Ti–F": [109]}, "centre's_charge_e": {"intrinsic": 1.79, "Bader": 2.48}, "dipole_moment_D": 0.0, "highest_filled_level_eV": -12.5, "orbital_gap_eV": 9.49, "zero_point_energy_kJ_per_mol": 25.0, "entropy_at_298_K_J_per_mol_K": 307, "strongest_harmonic_infrared_bands_[cm⁻¹,km/mol]": [[219, 54], [805, 778]], "atoms_Å": "Ti 0.000 0.000 0.000; F 1.258 -0.965 -0.717; F 0.548 1.645 0.156; F -0.392 -0.633 1.573; F -1.415 -0.046 -1.013"}}, {"species": "pyridine", "name": "pyridine", "formula": "C5H5N", "smiles": "c1ccncc1", "spin": "singlet"}], "run_times": ["search over shapes, conformers and spins, with the learned potential OrbMol-v2, 3 runs (5 to 16 atoms): 12 to 125 s each on 4 vCPUs (AMD EPYC).", "PBE0-D3(BJ) relaxations and vibrations, in the DFT code (16 atoms): 247 s on 8 vCPUs (AMD EPYC).", "single points in four functionals, with PBE0's charges and bond orders, in the DFT code (16 atoms): 148 s on 8 vCPUs (AMD EPYC).", "PBE0-D3(BJ) relaxations and vibrations, in the DFT code, 2 runs (5 to 11 atoms): 23 to 115 s each on 4 vCPUs (AMD EPYC).", "single points in four functionals, with PBE0's charges and bond orders, in the DFT code, 2 runs (5 to 11 atoms): 32 to 44 s each on 4 vCPUs (AMD EPYC).", "CCSD(T) in a triple-zeta basis, and MP2 in a quadruple-zeta one, in the DFT code, 2 runs (11 to 16 atoms): 17 to 1,115 s each on 16 vCPUs (AMD EPYC).", "CCSD(T) in a triple-zeta basis, and MP2 in a quadruple-zeta one, in the DFT code (5 atoms): 19 s on 8 vCPUs (AMD EPYC).", "PBE0-D3(BJ) single points of the two unrelaxed fragments, in the DFT code (5 atoms): 10 s on 4 vCPUs (AMD EPYC)."]}